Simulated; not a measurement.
{"formula": "Y2Sc4Si3O2", "space_group": "I4/mmm", "property": "relaxed structure and formation energy", "method": {"name": "r²SCAN", "program": "dft", "known_error": "On alloys and other crystals with few anions or none in our tests, it missed measured formation enthalpies by 0.05 eV per atom and volumes by 1.5% on average. Its competing phases and elements may have used any of our builds. Put on one zero, their energies agreed within 0.13 meV per atom in nine of ten, but about one magnetic run in fifty ended in another state."}, "notes": ["A learned potential took the relaxation's first steps, and DFT finished it. No distortion of lower symmetry was looked for, except any that an order of spins or orbitals brings, so the crystal may be unstable against one.", "The hull is built from a list of measured and predicted phases of these elements, in the same method. Most of those were relaxed by a learned potential and then loosely by DFT, which in a few left the potential's cell as it was.", "In our tests the cohesive energies of 22 transition metals missed by 0.4 eV per atom on average, and a compound carries its elements' errors in proportion.", "The states at the Fermi level are averaged over about 0.1 eV.", "A label such as Si1 counts that element's sites, in the structure's order.", "Our list of phases has no other structure of this formula, so none was compared."], "caution": "Some of these results are doubtful; see the notes after them.", "values": {"formation_energy_eV_per_atom": -1.732, "energy_above_hull_meV_per_atom": 23, "cohesive_energy_eV_per_atom": 5.74, "band_gap_eV": 0.0, "states_at_fermi_level_per_eV_per_atom": 0.46, "unenhanced_sommerfeld_coefficient_mJ_per_K2_per_mol_of_atoms": 1.09, "density_g_per_cm3": 3.84, "volume_Å3_per_atom": 18.62, "magnetic_order": "ferromagnetic", "kind_of_order_is_decided_in_this_method": false, "net_moment_μB_per_formula_unit": 0.8, "dimensions_of_bonding": 3, "is_polar": false, "nearest_neighbours_Å": {"Sc–O": 2.14, "Y–O": 2.4, "Sc–Si": 2.77}, "neighbours": {"Y": "1 O at 2.40 Å, 5 Si at 3.05 Å and 4 Sc at 3.40 Å", "Sc": "2 O at 2.14 Å (166° apart), 4 Si (2 at 2.77 and 2 at 2.98 Å), 5 Sc (4 at 3.00 and 1 at 3.57 Å) and 2 Y at 3.40 Å", "Si1": "8 Sc at 2.77 Å [cube]", "Si2": "4 Sc at 2.98 Å and 5 Y at 3.05 Å", "O": "4 Sc at 2.14 Å and 1 Y at 2.40 Å [OSc₄Y square pyramid]"}, "shortest_distances_of_other_pairs_Å": {"Si–Si": 3.88, "Y–Y": 3.9}, "lowest_mixture_of_other_formulas": [{"formula": "Y2Sc2Si2O", "space_group": "I4/mmm", "share_of_atoms": 0.509, "formation_energy_eV_per_atom": -1.552, "structure_is_by_analogy": true}, {"formula": "Sc2O3", "space_group": "Ia-3", "share_of_atoms": 0.182, "formation_energy_eV_per_atom": -3.857, "structure_is_from": "the Materials Project"}, {"formula": "Y2Sc3Si4", "space_group": "P4_12_12", "share_of_atoms": 0.164, "formation_energy_eV_per_atom": -0.896, "structure_is_by_analogy": true}, {"formula": "Sc5Si3", "space_group": "P6_3/mcm", "share_of_atoms": 0.145, "formation_energy_eV_per_atom": -0.81, "structure_is_from": "the Materials Project"}], "energy_above_that_mixture_meV_per_atom": 23}, "structure": {"cell": {"a": 4.245, "c": 22.731}, "sites": [["Y", "4e", 0, 0, 0.3047], ["Sc", "8g", 0, 0.5, 0.0786], ["Si", "2a", 0, 0, 0], ["Si", "4e", 0, 0, 0.1705], ["O", "4e", 0, 0, 0.4102]], "relaxed_in": "r²SCAN", "before_relaxation": {"source": "a calculated one from the Alexandria database", "space_group": "I4/mmm", "cell": {"a": 4.257, "c": 22.78}, "sites": [["Y", "4e", 0, 0, 0.3043], ["Sc", "8g", 0, 0.5, 0.0786], ["Si", "2a", 0, 0, 0], ["Si", "4e", 0, 0, 0.1709], ["O", "4e", 0, 0, 0.4105]]}}, "notes_on_the_results": {"notes": ["The formation energy is relative to hcp Y (ferromagnetic in r²SCAN, unlike the real metal; the moments lower that metal by about 40 meV per Y atom), hcp Sc (ferromagnetic in r²SCAN, unlike the real metal; the moments lower that metal by about 40 meV per Sc atom), diamond Si and O₂ molecules.", "The magnetic order is undecided, since no order with opposed spins was tried. DFT often gives a metal weak moments that the real one lacks, so this one's may not be real."]}, "run_times": {"relaxation_and_ground_state": ["The learned potential PET-MAD, first guess at the structure, which DFT may not use (11 atoms): 15 s on 4 vCPUs (AMD EPYC).", "r²SCAN single point, 5 runs (11 atoms): from 8 s (144 k-points, light settings) to 18 s (512 k-points) on 4 vCPUs (AMD EPYC), summing to 68 s.", "r²SCAN single point (11 atoms, 512 k-points, spin-polarised): 17 s on 16 vCPUs (AMD EPYC).", "r²SCAN relaxation, 2 runs (11 atoms, 243 k-points): 8 s (4 steps) and 17 s (spin-polarised, 6 steps) on 16 vCPUs (AMD EPYC).", "r²SCAN single point with band energies (11 atoms, 512 k-points, bands at 106 k-points, spin-polarised): 23 s on 16 vCPUs (AMD EPYC).", "Together these used 23 vCPU-minutes."]}}